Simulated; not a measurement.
{"material": "amorphous Ta₅₉La₄₁ oxide", "family": "amorphous high-κ oxides", "design": {"base": "Ta", "second": "La", "second_percent": 41, "third": null, "third_percent": 0, "fourth": null, "fourth_percent": 0, "nitrogen": 0}, "nominal_atomic_percent": {"La": 13.27, "O": 67.64, "Ta": 19.09}, "method": "The learned potential PET-MAD-S 1.6 cooled 6 melts of about 99 atoms (starting temperature 4400 to 4500 K) at 97 to 99 K/ps, with its pressure corrected to DFT's, to 45% of their starting temperature, and then to 300 K in a few ps. r²SCAN+rVV10 then relaxed each glass's atoms and volume at 0 K. Springs kept the hot anions from pairing. So fast a quench leaves more disorder than a real glass has, and the composition may really crystallise or unmix. VASP then calculated the cells in r²SCAN+rVV10 at one k-point, without spin. A cell counts as relaxed if no force is over 0.15 eV/Å. A learned potential proposes how the ions follow a strain or a field, and directions in which it slides are pinned. That can leave one cell's modulus a fifth too high. The moduli are Voigt's averages, an upper bound. Neighbours are counted within 1.32 times the cation's usual distance to its three nearest anions, and their means are over the cations. The mean bond length averages each kind of bond's median. The formation energy is from the elements' crystals and molecules, whose runs had their own cutoff and k-meshes, with no correction. The electrons' responses are plain r²SCAN's. The spectrum is of independent electrons on a finer mesh, with the empty bands raised by HSE06's shift. Tauc's line is fitted where α is 30,000 to 200,000 per cm, and no gap is given where it ends well below the cells' lowest transitions. The index is at 633 nm, from ε∞ in a finite field, with that spectrum's dispersion.", "check_against_measurements": {"summary": "Against measurements on dense films and bulk glasses of oxides and oxynitrides, this method's mean error, and its root-mean-square error in a change, were: density 1% low and 5% (45 cases); Young's modulus 18% low and 21% (29 cases); index 1% high and 3% (34 cases); dielectric constant κ 3% low and 37% (76 cases); Tauc gap 13% low and 23% (31 cases, and 1 with no value). Over amorphous materials of all sorts, they were 1% high and 2% for 50 bond lengths, and 1% high and 13% for 53 coordination numbers. No formation energy or thermal conductivity was compared.", "properties": {"density": {"bar": "met", "least_change_taken_as_resolved": "12%"}, "Young's modulus": {"bar": "missed, with an error in a change of 21% (23% among films), against a bar of 11% and 64% for predicting no change", "least_change_taken_as_resolved": "26%"}, "refractive index": {"bar": "missed, with an error in a change of 4.1% among films, against a bar of 3.5% and 19% for predicting no change", "least_change_taken_as_resolved": "7%"}, "dielectric constant κ": {"bar": "missed, with an error in a change of 37% (45% among films), against a bar of 15% and 90% for predicting no change", "least_change_taken_as_resolved": "57%"}, "Tauc gap": {"bar": "missed, with an error in a change of 23%, against a bar of 9% and 39% for predicting no change", "least_change_taken_as_resolved": "26%"}, "mean bond length": {"bar": "missed, with an error in a change of 2.7% among films, against a bar of 2% and 22% for predicting no change", "least_change_taken_as_resolved": "4%"}, "mean coordination number": {"bar": "missed, with an error in a change of 13% (15% among films), against a bar of 10% and 69% for predicting no change", "least_change_taken_as_resolved": "17%"}}}, "known_limit": "In the comparison with measurements, five of nine films with much La or Zr had a calculated κ of 1.6 to 1.8 times the measured one, though two of LaLuO₃ had a third too little. So a rise in κ that comes from adding either may not be real.", "density_g_per_cm3": {"mean": 7.337, "standard_error": 0.065, "cells": 6}, "youngs_modulus_gpa": {"mean": 87.695, "standard_error": 4.906, "cells": 6}, "refractive_index": {"mean": 2.06, "standard_error": 0.011, "cells": 4}, "static_dielectric_constant": {"mean": 19.88, "standard_error": 0.677, "cells": 4}, "tauc_gap_ev": {"mean": 4.93, "standard_error": 0.018, "cells": 4}, "mean_coordination": {"mean": 6.474, "standard_error": 0.087, "cells": 6}, "mean_bond_length_angstrom": {"mean": 2.224, "standard_error": 0.004, "cells": 6}, "formation_energy_ev_per_atom": {"mean": -3.38, "standard_error": 0.01, "cells": 6}, "reuss_lower_bound_on_youngs_modulus_gpa": 74.137, "neighbours": {"La": {"O": {"number": 7.532, "median_distance_angstrom": 2.494}}, "O": {"La": {"number": 1.484, "median_distance_angstrom": 2.494}, "Ta": {"number": 1.616, "median_distance_angstrom": 1.976}}, "Ta": {"O": {"number": 5.735, "median_distance_angstrom": 1.976}}}, "spectrum": {"note": "Near and below the gap it includes the defect states that so fast a quench leaves.", "photon_energy_ev": [3.9, 4.4, 4.9, 5.4, 5.9, 6.4, 6.9, 7.4, 7.9], "epsilon_2": [0.0, 0.0, 0.039, 0.426, 1.674, 3.469, 4.962, 5.23, 4.957]}, "notes_on_the_results": {"remarks": ["HSE06's highest filled and lowest empty levels at Γ, which may be a defect's, lie 4.87, 4.64, 4.80, 4.87 eV apart in the cells. It puts the six levels on each side of the gap 1.06 eV further apart, on average, than r²SCAN does.", "Tauc's line is fitted to the cells' mean r²SCAN spectrum of independent electrons, raised by that much, where α is 30,000 to 200,000 cm⁻¹. α first reaches 10,000 cm⁻¹ at 5.10 eV and 100,000 cm⁻¹ at 5.65 eV.", "The cells' own indices are 2.089, 2.039, 2.062, 2.051, and those cells' mean density is 7.258 g/cm³."]}, "run_times": ["melt and quench on the learned potential PET-MAD-S 1.6, 6 runs (98 to 99 atoms): 5,166 to 6,455 s each on 4 vCPUs (Intel Xeon).", "r²SCAN+rVV10 relaxation in VASP, 6 runs (98 to 99 atoms): 537 to 20,572 s each on 16 vCPUs (AMD EPYC, Intel Xeon).", "r²SCAN response to a field in VASP, 4 runs (99 atoms): 1,926 to 4,136 s each on 16 vCPUs (AMD EPYC).", "r²SCAN+rVV10 force constants in VASP, 4 runs (99 atoms): 919 to 2,140 s each on 16 vCPUs (AMD EPYC, Intel Xeon).", "r²SCAN+rVV10 elastic constants in VASP, 6 runs (98 to 99 atoms): 1,177 to 3,956 s each on 16 vCPUs (AMD EPYC, Intel Xeon).", "HSE06 levels in VASP, 4 runs (99 atoms): 327 to 465 s each on 16 vCPUs (AMD EPYC).", "r²SCAN optical spectrum in VASP, 4 runs (99 atoms): 550 to 1,857 s each on 16 vCPUs (AMD EPYC, Intel Xeon)."]}